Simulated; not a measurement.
{"molecule": "Ti(SiMe3)(OMe)3", "what": "The cross section and rate for the ionisation of trimethoxo(trimethylsilyl)titanium by electrons, with its polarisability, in the gas", "formula": "C6H18O3SiTi", "ligands": {"SiMe3": "trimethylsilyl", "OMe": "methoxo"}, "about": "Each species is calculated as one molecule in vacuum, in its lowest form found. Molecules are chosen to fill series, and some have never been made.", "series": ["The ions of M(SiMe3)(OMe)3, in the gas", "The ions of Ti(OMe)3X, in the gas"], "method": {"structure": "The lowest form found of the neutral, a singlet, from starts that the learned potential OrbMol-v2 proposed. It was relaxed in ωB97X-D3(BJ), in PySCF.", "cross_section": "The binary-encounter-Bethe (BEB) model of Kim and Rudd (Phys. Rev. A 50, 3954), a formula with no fitted constant, on the binding and kinetic energies of Hartree–Fock orbitals from PySCF 2.15.1. Those are in def2-TZVP. The level with the largest share (98%) of the orbital that ωB97X-D3(BJ)'s ion lacks is moved to ωB97M-V's vertical ionisation energy, as is any that lies above that, and the others keep Hartree–Fock's energies, which are often too deep. The rates depend strongly on those levels, so they're rougher than the peak. It's the total over all the ions that a collision gives, but leaves out excitation followed by autoionisation. Orbitals of like energies are listed together. Atoms beyond Ne have that basis uncontracted, and SBKJC core potentials, after Huo and Kim (Chem. Phys. Lett. 319, 576). Ionisation from those cores is left out.", "on_G₀W₀'s_levels": "The same sum, on ωB97X-D3(BJ)'s orbitals in that basis, with their binding energies from PySCF's G₀W₀ (density-fitted, by analytic continuation), and with no level moved. Each estimates a band of the photoelectron spectrum, without spin–orbit coupling, though beyond about 20 eV a real band often breaks up into satellites. Levels that DFT puts deeper than 40 eV only keep DFT's energies, and are marked so. A level's make-up is Löwdin's, in the free atoms' orbitals.", "dipole_and_polarisability": "ωB97M-V without its VV10 term, in PySCF, with all electrons in x2c-TZVPPall and diffuse functions. The polarisability is the electronic part alone, from the dipole in small static fields."}, "checks_against_measurements": ["On 1 measured peak cross section of a transition metal's compound, BEB on Hartree–Fock's levels is off by 0.30 Å² (2.0%), but that is too few to judge. BEB on G₀W₀'s levels is off by 9.7%.", "The rates, and the cross sections away from the peak, aren't checked.", "On 23 measured first photoelectron bands of transition metals' compounds (mostly closed shells), G₀W₀ is off by a mean of 0.25 eV (2.6%) and at most 0.7 eV, which passes the limit of 5% that was set beforehand. Their deeper levels aren't checked.", "On 16 measured polarisabilities (of hydrides, halides, three metallocenes and OsO4), ωB97M-V is off by a mean of 0.31 Å³ (3.6%), which passes the limit of 6% that was set beforehand, as do its trends. It had no case like this one, so this counts as unchecked."], "vertical_ionisation_energy_eV": {"ωB97M-V": 7.65, "PBE0-D3(BJ)": 7.38, "r²SCAN-D4": 7.19, "B2GP-PLYP-D3(BJ)": 7.45}, "Hartree–Fock_orbitals_[binding_eV,kinetic_eV,electrons]": [[8.8, 39.3, 2, "moved to the ionisation energy"], [11.3, 30.2, 4], [11.8, 54.4, 2], [12.1, 49.8, 6], [12.5, 49.4, 4], [14.1, 26.6, 2], [14.4, 25.7, 4], [15.0, 23.9, 6], [16.5, 24.2, 2], [16.6, 45.4, 4], [16.7, 36.4, 6], [16.8, 30.7, 2], [17.2, 45.7, 6], [24.6, 44.2, 6], [24.7, 33.1, 4], [25.9, 28.4, 2], [35.6, 72.2, 6], [51.6, 65.7, 6], [81.9, 37.5, 2], [305.7, 436.0, 12], [558.9, 794.4, 6]], "BEB_cross_section_Å²": {"8 eV": 0.0738, "10 eV": 0.522, "12 eV": 1.07, "15 eV": 3.37, "20 eV": 9.28, "30 eV": 18.4, "50 eV": 26.2, "70 eV": 28.1, "100 eV": 27.7, "200 eV": 22.4, "500 eV": 13.3, "1000 eV": 8.14}, "its_peak": {"eV": 78, "Å²": 28.3}, "BEB_rate_coefficient_for_Maxwellian_electrons_m³_per_s": {"kT = 2 eV": {"value": 7.8e-16, "with_the_methods'_highest_and_lowest_ionisation_energies": [7.8e-16, 9.7e-16]}, "kT = 3 eV": {"value": 5.5e-15, "with_the_methods'_highest_and_lowest_ionisation_energies": [5.5e-15, 6.1e-15]}, "kT = 5 eV": {"value": 3.4e-14, "with_the_methods'_highest_and_lowest_ionisation_energies": [3.4e-14, 3.6e-14]}, "kT = 10 eV": {"value": 1.8e-13, "with_the_methods'_highest_and_lowest_ionisation_energies": [1.8e-13, 1.9e-13]}}, "on_G₀W₀'s_levels": {"G₀W₀_levels_[binding_eV,kinetic_eV,electrons,make-up]": [[7.7, 41.9, 2, "34% Si 3p, 32% Ti 3d"], [10.2, 58.6, 2, "75% O 2p"], [10.3, 36.2, 4, "55% C 2p"], [10.6, 53.7, 2, "68% O 2p"], [10.8, 48.3, 4, "49% O 2p, 22% C 2p"], [11.1, 53.5, 4, "56% O 2p"], [13.3, 26.6, 6, "59% C 2p, 39% H 1s"], [14.0, 24.3, 6, "58% C 2p, 34% H 1s"], [15.1, 27.7, 4, "50% C 2p"], [15.1, 45.2, 4, "39% O 2p, 36% C 2p"], [15.3, 35.1, 6, "46% C 2p, 25% O 2p"], [15.5, 46.8, 6, "41% O 2p, 31% C 2p"], [21.6, 34.3, 4, "51% C 2s, 37% H 1s"], [21.8, 46.2, 6, "36% C 2s, 32% H 1s"], [22.4, 28.6, 2, "49% C 2s, 33% H 1s"], [30.0, 72.2, 6, "64% O 2s"], [44.2, 64.7, 6, "96% Ti 3p", "DFT's"], [69.4, 36.9, 2, "96% Ti 3s", "DFT's"], [279.7, 435.5, 12, "99% C 1s", "DFT's"], [522.7, 793.8, 6, "100% O 1s", "DFT's"]], "BEB_cross_section_Å²": {"8 eV": 0.0539, "10 eV": 0.473, "12 eV": 1.86, "15 eV": 5.04, "20 eV": 12.4, "30 eV": 22.7, "50 eV": 30.9, "70 eV": 32.8, "100 eV": 32.0, "200 eV": 25.5, "500 eV": 15.1, "1000 eV": 9.15}, "its_peak": {"eV": 74, "Å²": 32.8}, "BEB_rate_coefficient_for_Maxwellian_electrons_m³_per_s": {"kT = 2 eV": 1.1e-15, "kT = 3 eV": 7.5e-15, "kT = 5 eV": 4.6e-14, "kT = 10 eV": 2.3e-13}, "agreement": "Its first level, at 7.72 eV, is 1% above ωB97M-V's vertical ionisation energy. Its peak is 16% above that on Hartree–Fock's levels, and its rate at kT = 3 eV is 38% above theirs."}, "in_ωB97M-V": {"dipole_moment_D": 1.01, "mean_polarisability_Å³": 24.1}, "atoms_in_ωB97X-D3(BJ)_Å": "Ti 0.000 0.000 0.000; C 2.585 1.015 -2.340; Si 0.827 1.489 -1.855; C -0.286 1.319 -3.367; C 0.817 3.290 -1.298; H 3.267 1.108 -1.480; H 2.966 1.660 -3.149; H 2.628 -0.029 -2.690; H -0.302 0.277 -3.726; H -1.322 1.607 -3.128; H 0.062 1.959 -4.195; H -0.199 3.606 -1.012; H 1.471 3.436 -0.423; H 1.169 3.960 -2.100; C 1.688 1.331 2.236; O 1.186 0.473 1.250; H 2.567 1.877 1.851; H 0.928 2.069 2.548; H 2.000 0.752 3.122; C -2.981 0.837 -0.285; O -1.653 0.664 0.121; H -3.099 1.811 -0.792; H -3.293 0.040 -0.982; H -3.653 0.819 0.591; C 0.962 -2.668 -1.277; O 0.223 -1.570 -0.821; H 1.139 -2.582 -2.363; H 1.940 -2.730 -0.768; H 0.409 -3.604 -1.089", "run_times": ["ωB97X-D3(BJ) relaxations of a neutral species, with its vibrations, and its single points in four functionals and with spin–orbit coupling, and its ions at that structure, its Hartree–Fock orbitals and its dipole in small fields, in PySCF (29 atoms): 1,611 s on 16 vCPUs (AMD EPYC).", "ωB97X-D3(BJ) single points of a neutral and its cation, with the neutral's Hartree–Fock orbitals and G0W0 levels, in PySCF (29 atoms): 339 s on 16 vCPUs (Intel Xeon)."]}